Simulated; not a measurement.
{"formula": "CaLa3", "space_group": "R-3m", "property": "plasma frequency and Fermi velocity", "method": {"name": "r²SCAN", "program": "The DFT code and BoltzTraP2 26.3.1", "known_error": "In our tests on 28 metals, its plasma frequencies missed the measured ones by 13% in the median and were mostly too high, most of all in the magnets Fe and FeSn, at 1.7 and 2.6 times the measured."}, "notes": ["BoltzTraP2 interpolated the bands from 1250 irreducible k-points. The sums over the Fermi surface are at 300 K, without spin–orbit coupling. The plasma frequency is Drude's, unscreened. All electrons are taken to have one mean free path λ, which isn't calculated. Correlations that make electrons heavier are left out.", "These are the figures of the magnetic order that is given, and can change much with that order."], "caution": "The crystal's structure or ground state is in some doubt; see the notes after the results.", "values": {"plasma_frequency_eV": 2.51, "rms_fermi_velocity_1e5_m_per_s": 2.47, "resistivity_times_mean_free_path_1e-16_ohm_m2": 21.2, "lowest_plasma_frequency_eV": 2.43, "highest_plasma_frequency_eV": 2.55, "resistivity_times_mean_free_path_along_best_axis_1e-16_ohm_m2": 20.0, "resistivity_times_mean_free_path_along_worst_axis_1e-16_ohm_m2": 24.1}, "structure": {"cell": {"a": 3.797, "c": 37.762}, "sites": [["Ca", "3a", 0, 0, 0], ["La", "3b", 0, 0, 0.5], ["La", "6c", 0, 0, 0.2467]], "relaxed_in": "r²SCAN", "starting_structure": "a calculated one from the Alexandria database"}, "ground_state": {"method": "r²SCAN", "program": "dft", "energy_above_hull_meV_per_atom": 26, "magnetic_order": "antiferromagnetic"}, "notes_on_the_results": {"notes": ["The plasma frequency is 2.55 eV in the ab plane and 2.43 along c, with a root mean square of 2.51. On their own k-mesh, these sums have 1.56 states per eV and atom at the Fermi level.", "The resistivity times λ is 20.0 × 10⁻¹⁶ Ω m² in the ab plane and 24.1 along c, with a harmonic mean of 21.2.", "The remaining notes are on the crystal's structure and ground state.", "Only some starts reach its moments, and DFT often gives such a metal moments that the real one lacks, so this one's may not be real."]}, "run_times": {"this_property": ["r²SCAN single point with band energies, 10 runs (8 atoms, 784 k-points, spin-polarised): from 54 s (bands at 40 k-points) to 2.2 min (bands at 320 k-points) on 16 vCPUs (AMD EPYC), summing to 16 min.", "BoltzTraP2, band interpolation and Boltzmann transport, 5 runs (8 atoms, 20 bands): from 5 s (80 irreducible k-points) to 21 s (1,250 irreducible k-points) on 4 vCPUs (AMD EPYC), summing to 46 s.", "Together these used 4.3 vCPU-hours."]}}